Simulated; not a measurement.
{"formula": "TlNiAsO4", "space_group": "R-3", "property": "effective masses", "method": {"name": "r²SCAN+U without spin–orbit coupling or phonons, as the bare bands' conductivity masses, averaged over each edge's carriers at 300 K", "program": "The DFT code and BoltzTraP2 26.3.1"}, "notes": ["A carrier's mass is the harmonic mean over directions.", "The distance to the next band is the least at one k-point, among the states within 0.1 eV of the edge.", "The masses are averaged over magnetic domains.", "Spin–orbit coupling on its heavy atoms can change the masses markedly.", "The moments are held in their order, which a real crystal may have lost at 300 K. Another order, even of nearly the same energy, can halve or double a heavy mass.", "These masses can depend strongly on the U, and with the same U two codes differed by a quarter in one of our tests. Real carriers in such a crystal may hop as small polarons, which are left out.", "The remaining notes are on the crystal's structure and ground state.", "In our tests on oxides of divalent Mn or Ni, the gap in r²SCAN with a U was mostly too narrow, by up to 1.8 eV.", "With spin–orbit coupling a gap in r²SCAN+U is usually too narrow, so it needn't be nearer the real one than the gap without.", "r²SCAN+U can choose the wrong magnetic order, or give one to a crystal that really has none."], "caution": "Some of these results are doubtful; see the notes after them.", "structure": {"cell": {"a": 4.988, "c": 30.207}, "sites": [["Tl", "6c", 0, 0, 0.2115], ["Ni", "6c", 0, 0, 0.3346], ["As", "6c", 0, 0, 0.0574], ["O", "6c", 0, 0, 0.1128], ["O", "18f", 0.0048, 0.344, 0.6271]], "relaxed_in": "r²SCAN+U (U = 2.4 eV on Ni)", "starting_structure": "a calculated one from the Open Quantum Materials Database"}, "values": {"electron_mass_mₑ": 1.1, "electron_masses_by_direction_mₑ": {"in the ab plane": 0.85, "along c": 3.7}, "electron_density_of_states_mass_mₑ": 1.8, "effective_density_of_conduction_states_at_300_K_per_cm3": 5.9e+19, "distance_to_the_next_conduction_band_of_its_spin_eV": 0.01, "hole_mass_mₑ": 5.3, "hole_masses_by_direction_mₑ": {"in the ab plane": 5.9, "along c": 4.3}, "hole_density_of_states_mass_mₑ": 7.1, "effective_density_of_valence_states_at_300_K_per_cm3": 4.8e+20, "distance_to_the_next_valence_band_of_its_spin_eV": 0.01}, "ground_state": {"method": "r²SCAN+U", "program": "dft", "energy_above_hull_meV_per_atom": 0, "magnetic_order": "antiferromagnetic"}, "notes_on_the_results": {"notes": ["HSE06 puts a band edge in another valley, so the masses may differ from these.", "The magnetic cell is twice as large as the crystal's primitive cell. That folds the bands, so the next band can be the same one, brought from another wavevector.", "A check of the slopes at some points suggests that the interpolation makes the holes about 11% too heavy.", "The remaining notes are on the crystal's structure and ground state.", "The ground state's band edges weren't searched for again with spin–orbit coupling, so its gap with that may be too wide."], "on_the_method": {"known_error": "We have no test on magnets or on bands as narrow as its holes', whose masses depend strongly on the functional and the U, and whose real carriers often hop as small polarons."}}, "run_times": {"this_property": ["r²SCAN+U single point with band energies, 6 runs (28 atoms, 128 k-points, spin-polarised): from 81 s (bands at 1 k-point) to 5.2 min (bands at 293 k-points) on 16 vCPUs (Intel Xeon), summing to 19 min.", "BoltzTraP2, band interpolation and Boltzmann transport (28 atoms, 22 bands, 596 irreducible k-points): 15 s on 4 vCPUs (AMD EPYC).", "Together these used 5.2 vCPU-hours."]}}